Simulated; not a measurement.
{"material": "amorphous P₀.₅Si₀.₅O₁.₃₇N₀.₅₉ on GaN", "family": "amorphous insulators on GaN and silicon carbide", "design": {"channel": "GaN", "host": "P", "guest": "Si", "share": 0.5, "nitrogen": 0.3}, "what": "one cell of amorphous P₀.₅Si₀.₅O₁.₃₇N₀.₅₉", "formula": "N24O54P20Si20", "method": "Quenched from the melt with the learned potential PET-MAD, which also gave the vibrations, and relaxed with its cell in r²SCAN (our DFT code). The gap with vibrations is from one snapshot, so its difference from the gap at rest is noisy. A gap is at Γ. It passes over one filled level for every 20 anions, and up to as many empty ones that are spread over fewer than ten atoms. The optical permittivity is from r²SCAN in VASP.", "check_against_measurements": {"summary": "Barriers for holes were compared with 18 photoemission values from three groups, mostly of simple oxides on GaN. A change of insulator within one group's values was 0.63 eV off, against 1.03 eV for predicting no change, but among the metal oxides alone it was hardly better than predicting no change. Barriers for electrons failed the same check (1.6 eV off, no better than no change), and oxynitrides, the interface's own dipole and the other properties are unchecked.", "properties": {"barrier for holes": {"bar": "missed, with an error in a change of 0.63 eV, where 0.5 was allowed and predicting no change gives 1.03", "least_change_taken_as_resolved": "0.65 eV"}}, "failed": {"barrier for electrons": "an error in a change of 1.63 eV, against a bar of 0.50 and 1.60 for predicting no change"}}, "known_limit": "Against 12 measured cases on GaN and SiC, ten of this method's conduction edges were within about 0.8 eV, as often high as low. MgO's was about 3 eV too low, and that of an oxide of Al and Ti 1.5 eV too high. So a change in the barrier for electrons between insulators was no better than predicting none.", "caveats": ["By our own rule, a cell is partly crystallised if its cations' strongest Bragg peak is over half a perfect crystal's. Glassy ones have 0.15 to 0.4 of it, and some lie between.", "The hybrid's gaps of these glasses can miss those of real films by about 2 eV either way. Silica's is 9.9 eV against a measured 8.9 (Afanas'ev and Stesmans, 2000), and MgO's barriers on GaN are 2.3 eV for holes and 0.1 for electrons, against a measured 1.2 and 2.8 (Supardan and colleagues, 2019)."], "quench_ps": 14.4, "partly_crystallised": false, "density_g_cm3": 2.306, "optical_permittivity_zz": 2.55, "gap_ev": {"r2scan": 4.53, "hse06": 5.528, "dielectric_dependent_pbe0": 7.652, "dielectric_dependent_pbe0_with_vibrations": 6.671}, "cations": {"P": {"anions_around": 3.95, "median_bond_angstrom": 1.572}, "Si": {"anions_around": 4.05, "median_bond_angstrom": 1.638}}, "largest_force_left_ev_angstrom": 0.05, "structure_from_learned_potential": {"lattice_angstrom": [[11.985, 0.0, 0.0], [0.0, 11.985, 0.0], [0.0, 0.0, 11.985]], "sites_fractional": [["O", 0.8786, 0.1701, 0.6257], ["P", 0.7135, 0.4385, 0.4664], ["Si", 0.774, 0.7845, 0.6182], ["P", 0.8594, 0.6848, 0.9748], ["O", 0.0674, 0.7173, 0.1367], ["O", 0.767, 0.3253, 0.5336], ["O", 0.9373, 0.5918, 0.2772], ["O", 0.1517, 0.9277, 0.3137], ["O", 0.6349, 0.5414, 0.7615], ["Si", 0.5442, 0.865, 0.5003], ["N", 0.8046, 0.7824, 0.8969], ["Si", 0.8886, 0.4696, 0.3099], ["O", 0.2108, 0.5923, 0.0276], ["N", 0.5772, 0.9874, 0.4284], ["Si", 0.6827, 0.2608, 0.9666], ["P", 0.2804, 0.7984, 0.8598], ["O", 0.7048, 0.377, 0.9033], ["P", 0.8177, 0.8917, 0.8246], ["N", 0.9141, 0.3928, 0.9406], ["Si", 0.3719, 0.0232, 0.8548], ["N", 0.5964, 0.9964, 0.0286], ["N", 0.8215, 0.8907, 0.6964], ["N", 0.7583, 0.4501, 0.3475], ["O", 0.4795, 0.5888, 0.0169], ["O", 0.7702, 0.0117, 0.2907], ["N", 0.3977, 0.5873, 0.3687], ["Si", 0.5618, 0.1089, 0.5023], ["O", 0.1017, 0.3094, 0.2718], ["Si", 0.1042, 0.3908, 0.3844], ["N", 0.4391, 0.2437, 0.728], ["N", 0.1896, 0.4985, 0.3784], ["O", 0.3343, 0.7026, 0.5484], ["Si", 0.5442, 0.2329, 0.1811], ["O", 0.7165, 0.986, 0.851], ["O", 0.2259, 0.2213, 0.036], ["O", 0.9906, 0.6574, 0.9422], ["N", 0.59, 0.89, 0.2217], ["O", 0.1154, 0.4408, 0.1094], ["P", 0.373, 0.7021, 0.4179], ["Si", 0.179, 0.8469, 0.4182], ["O", 0.1684, 0.771, 0.9219], ["O", 0.6264, 0.27, 0.0845], ["O", 0.8541, 0.7561, 0.5105], ["P", 0.1774, 0.1798, 0.4836], ["Si", 0.6303, 0.0016, 0.2919], ["O", 0.5824, 0.1195, 0.2437], ["P", 0.6065, 0.0286, 0.9025], ["P", 0.3237, 0.8207, 0.613], ["Si", 0.9988, 0.0631, 0.8592], ["O", 0.6842, 0.1401, 0.5596], ["O", 0.8988, 0.956, 0.445], ["O", 0.374, 0.3815, 0.3716], ["O", 0.0631, 0.8006, 0.4643], ["P", 0.1121, 0.0522, 0.289], ["O", 0.9137, 0.3954, 0.1956], ["N", 0.0117, 0.238, 0.0677], ["Si", 0.9402, 0.7029, 0.2], ["P", 0.0099, 0.1719, 0.6515], ["O", 0.3148, 0.0488, 0.7352], ["O", 0.5829, 0.412, 0.4692], ["N", 0.3862, 0.1439, 0.9246], ["N", 0.7837, 0.5805, 0.9206], ["P", 0.8136, 0.4522, 0.8722], ["P", 0.5565, 0.8904, 0.098], ["O", 0.9165, 0.9604, 0.8825], ["P", 0.2361, 0.4811, 0.0892], ["Si", 0.504, 0.3385, 0.3889], ["N", 0.8294, 0.4567, 0.7412], ["N", 0.9827, 0.0635, 0.2806], ["N", 0.2691, 0.8077, 0.7283], ["O", 0.5045, 0.214, 0.441], ["O", 0.5549, 0.3345, 0.2673], ["O", 0.4767, 0.7787, 0.4141], ["O", 0.1527, 0.0694, 0.1655], ["O", 0.5049, 0.9869, 0.8298], ["Si", 0.3553, 0.2632, 0.0166], ["P", 0.7418, 0.5406, 0.6809], ["N", 0.192, 0.12, 0.371], ["O", 0.6512, 0.8141, 0.5586], ["O", 0.9475, 0.1878, 0.8699], ["O", 0.4172, 0.233, 0.1338], ["O", 0.27, 0.7609, 0.3624], ["Si", 0.6877, 0.659, 0.8312], ["N", 0.5815, 0.7323, 0.877], ["P", 0.8763, 0.0515, 0.3566], ["P", 0.3105, 0.4928, 0.3371], ["O", 0.9766, 0.4245, 0.4064], ["P", 0.4734, 0.2236, 0.8509], ["N", 0.8465, 0.1667, 0.4134], ["P", 0.9191, 0.2668, 0.9697], ["O", 0.0541, 0.2772, 0.6907], ["O", 0.1516, 0.305, 0.4807], ["N", 0.7636, 0.6746, 0.7057], ["O", 0.07, 0.1246, 0.5422], ["Si", 0.0317, 0.3449, 0.1628], ["O", 0.3071, 0.9174, 0.9093], ["O", 0.2786, 0.1721, 0.5628], ["Si", 0.9329, 0.8227, 0.4266], ["O", 0.3058, 0.4968, 0.198], ["O", 0.461, 0.3236, 0.9323], ["O", 0.2486, 0.892, 0.5302], ["N", 0.6057, 0.1683, 0.8814], ["Si", 0.1057, 0.6839, 0.0114], ["O", 0.8054, 0.2109, 0.0029], ["N", 0.7308, 0.533, 0.5518], ["P", 0.4924, 0.6997, 0.9663], ["O", 0.0972, 0.059, 0.9511], ["O", 0.3664, 0.7129, 0.8926], ["P", 0.7948, 0.2009, 0.5256], ["O", 0.9263, 0.8011, 0.2944], ["O", 0.4438, 0.8682, 0.602], ["N", 0.8457, 0.7061, 0.1008], ["Si", 0.3761, 0.143, 0.6567], ["O", 0.3032, 0.4026, 0.0184], ["O", 0.029, 0.0654, 0.7268], ["Si", 0.1222, 0.1434, 0.0551], ["O", 0.4744, 0.0745, 0.5958], ["N", 0.4744, 0.8022, 0.0549]]}, "structure_after_r2scan": {"lattice_angstrom": [[11.779, 0.096, -0.299], [0.096, 12.023, 0.305], [-0.299, 0.305, 12.124]], "sites_fractional": [["O", 0.8925, 0.1725, 0.6281], ["P", 0.718, 0.4418, 0.4612], ["Si", 0.7783, 0.788, 0.6175], ["P", 0.8463, 0.6854, 0.9694], ["O", 0.06, 0.7275, 0.1304], ["O", 0.7774, 0.3238, 0.5252], ["O", 0.9426, 0.591, 0.2702], ["O", 0.1452, 0.9281, 0.3169], ["O", 0.6253, 0.5442, 0.7388], ["Si", 0.5387, 0.8669, 0.5012], ["N", 0.7934, 0.7868, 0.8906], ["Si", 0.8867, 0.472, 0.3039], ["O", 0.2025, 0.5969, 0.0322], ["N", 0.5703, 0.9892, 0.4276], ["Si", 0.676, 0.2641, 0.9704], ["P", 0.278, 0.7968, 0.8636], ["O", 0.6942, 0.3808, 0.9029], ["P", 0.8137, 0.8958, 0.8191], ["N", 0.908, 0.3926, 0.9465], ["Si", 0.3688, 0.0229, 0.8568], ["N", 0.6309, 0.9898, 0.0304], ["N", 0.8249, 0.8933, 0.6931], ["N", 0.7557, 0.4609, 0.3429], ["O", 0.5094, 0.5863, 0.016], ["O", 0.7664, 0.0203, 0.2995], ["N", 0.3964, 0.5861, 0.3769], ["Si", 0.57, 0.1057, 0.5036], ["O", 0.1027, 0.3102, 0.2756], ["Si", 0.1042, 0.3886, 0.3847], ["N", 0.4381, 0.2423, 0.7256], ["N", 0.1873, 0.4974, 0.378], ["O", 0.3402, 0.6975, 0.5551], ["Si", 0.5401, 0.2385, 0.1793], ["O", 0.7135, 0.9944, 0.835], ["O", 0.2166, 0.2275, 0.0214], ["O", 0.9796, 0.6585, 0.9423], ["N", 0.5927, 0.893, 0.2255], ["O", 0.1111, 0.44, 0.1094], ["P", 0.373, 0.6984, 0.4257], ["Si", 0.1735, 0.8396, 0.4188], ["O", 0.1596, 0.7724, 0.9144], ["O", 0.6225, 0.2771, 0.0855], ["O", 0.8505, 0.7616, 0.5087], ["P", 0.1813, 0.1748, 0.4885], ["Si", 0.6257, 0.0036, 0.2946], ["O", 0.5763, 0.1219, 0.2425], ["P", 0.6143, 0.03, 0.906], ["P", 0.3246, 0.8134, 0.6164], ["Si", 0.996, 0.0637, 0.8713], ["O", 0.6998, 0.1348, 0.551], ["O", 0.9153, 0.9525, 0.4372], ["O", 0.3739, 0.3806, 0.3723], ["O", 0.0607, 0.781, 0.4553], ["P", 0.1101, 0.0548, 0.2914], ["O", 0.9079, 0.398, 0.1941], ["N", 0.0088, 0.238, 0.0762], ["Si", 0.9338, 0.7053, 0.1935], ["P", 0.0258, 0.1717, 0.6619], ["O", 0.3216, 0.0449, 0.7298], ["O", 0.5873, 0.4112, 0.4629], ["N", 0.3774, 0.1427, 0.9224], ["N", 0.7728, 0.5815, 0.914], ["P", 0.8048, 0.4535, 0.8738], ["P", 0.5802, 0.8867, 0.0991], ["O", 0.9141, 0.9596, 0.8828], ["P", 0.2316, 0.4831, 0.0929], ["Si", 0.5066, 0.3377, 0.3856], ["N", 0.8228, 0.4548, 0.7458], ["N", 0.9785, 0.0693, 0.2701], ["N", 0.2788, 0.7981, 0.7327], ["O", 0.5095, 0.2131, 0.4409], ["O", 0.5505, 0.3358, 0.2645], ["O", 0.4754, 0.777, 0.4192], ["O", 0.1634, 0.0802, 0.177], ["O", 0.5046, 0.9865, 0.8456], ["Si", 0.3471, 0.2676, 0.0101], ["P", 0.7404, 0.5415, 0.6736], ["N", 0.1851, 0.1149, 0.3806], ["O", 0.65, 0.8169, 0.5613], ["O", 0.9439, 0.1897, 0.8776], ["O", 0.4115, 0.2335, 0.1283], ["O", 0.2673, 0.7592, 0.3663], ["Si", 0.6734, 0.6554, 0.8131], ["N", 0.5645, 0.7281, 0.8509], ["P", 0.8818, 0.0549, 0.3549], ["P", 0.3088, 0.4942, 0.3396], ["O", 0.9745, 0.4197, 0.4038], ["P", 0.4638, 0.2226, 0.8506], ["N", 0.8645, 0.1662, 0.4165], ["P", 0.9148, 0.2657, 0.9744], ["O", 0.0715, 0.2759, 0.6968], ["O", 0.1513, 0.2991, 0.4839], ["N", 0.7648, 0.6731, 0.7011], ["O", 0.0865, 0.1187, 0.5618], ["Si", 0.0271, 0.3457, 0.1651], ["O", 0.3004, 0.9167, 0.906], ["O", 0.2968, 0.1676, 0.5524], ["Si", 0.9291, 0.8169, 0.4187], ["O", 0.3036, 0.5009, 0.202], ["O", 0.4454, 0.3246, 0.9227], ["O", 0.2389, 0.8818, 0.5329], ["N", 0.6, 0.1704, 0.8907], ["Si", 0.0968, 0.6906, 0.0098], ["O", 0.8014, 0.2093, 0.0065], ["N", 0.737, 0.5317, 0.5463], ["P", 0.504, 0.6976, 0.9605], ["O", 0.0906, 0.054, 0.9719], ["O", 0.3606, 0.7137, 0.9213], ["P", 0.8086, 0.2002, 0.5221], ["O", 0.9129, 0.7977, 0.2878], ["O", 0.4406, 0.8697, 0.5997], ["N", 0.8346, 0.7031, 0.0935], ["Si", 0.3889, 0.1376, 0.6554], ["O", 0.3009, 0.4093, 0.0251], ["O", 0.0397, 0.0683, 0.7462], ["Si", 0.1218, 0.1464, 0.0618], ["O", 0.4967, 0.0741, 0.607], ["N", 0.5085, 0.798, 0.0468]]}, "run_times": ["r²SCAN and HSE06 on the channel's crystal in our DFT code (4 atoms): 11 s on 16 vCPUs (Intel Xeon).", "melt, quench and vibrations of the glass with PET-MAD, 6 runs (118 atoms): 1,378 to 2,872 s each on 4 vCPUs (AMD EPYC, Intel Xeon).", "r²SCAN relaxation of the glass in our DFT code, 5 runs (118 atoms): 249 to 3,296 s each on 16 vCPUs (Intel Xeon).", "levels of the glass in our DFT code, once with HSE06 and twice with dielectric-dependent PBE0, 5 runs (118 atoms): 300 to 547 s each on 16 vCPUs (Intel Xeon).", "r²SCAN relaxation of the glass in our DFT code, with no result: 556 s on 16 vCPUs (Intel Xeon).", "melt and quench of the insulator on the channel with PET-MAD, 10 runs (300 atoms): 819 to 1,888 s each on 16 vCPUs (AMD EPYC, Intel Xeon).", "r²SCAN relaxation of the stack in our DFT code, 10 runs (390 atoms): 415 to 1,320 s each on 16 vCPUs (Intel Xeon)."]}